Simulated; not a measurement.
{"formula": "Dy2OS2", "space_group": "P2_1/c", "property": "point defect", "of": {"defect": "Dy vacancy", "site": ["Dy", "4e", 0.0763, 0.1434, 0.3218]}, "method": {"name": "r²SCAN supercell at one k-point, searched from several starting structures in PBEsol, corrected for its size, and set against HSE06's band edges", "program": "VASP 6.6.1, with our DFT code for the band edges and the permittivity, and pydefect 0.10.1 for the correction"}, "notes": ["The remaining notes are on the crystal's structure and ground state.", "Dy is calculated as trivalent, with its 4f electrons held in the core, so their moment and levels are left out. Its PAW file is pslibrary's, regenerated with an added f projector that was set by agreement with VASP.", "The gap in r²SCAN is usually too narrow, but the 4f levels that are left out, above all Pr's and Tb's, can really lie inside a wide gap, and make the real one narrower still."], "caution": "Some of these results are doubtful; see the notes after them.", "structure": {"cell": {"a": 8.256, "b": 6.879, "c": 6.849, "beta": 99.44}, "sites": [["Dy", "4e", 0.0763, 0.1434, 0.3218], ["Dy", "4e", 0.3613, 0.5539, 0.2497], ["O", "4e", 0.1166, 0.0871, 0.6498], ["S", "4e", 0.1801, 0.6344, 0.5754], ["S", "4e", 0.4236, 0.2229, 0.4697]], "relaxed_in": "r²SCAN", "starting_structure": "a measured one from the Crystallography Open Database"}, "values": {"stable_charges": null, "transition_levels": null, "formation_energy_with_fermi_level_at_valence_band_top_eV": null, "formation_energy_with_fermi_level_in_mid_gap_eV": null}, "ground_state": {"method": "r²SCAN", "program": "our DFT code", "energy_above_hull_meV_per_atom": 9, "magnetic_order_without_4f_moments": "none"}, "notes_on_the_results": {"notes": ["Charges from +3 to −3 were calculated, in a supercell of 60 atoms whose images lie 9.7 Å apart. There, at one mean-value k-point, away from Γ, VASP relaxed 53 defect structures with PBEsol, and then, with r²SCAN, the best at each charge that the defect held. A relaxation stops, often at its first step in the second functional, once it is predicted to gain under 4 meV more in the first or 8 meV in the second, and that gain is counted. One that runs out of steps may have up to 50 meV left. The size correction (after Kumagai and Oba) uses a static permittivity of 15.8 to 16.8 by axis. Of two sites it is on the one that is lowest at a charge of −3, by 0.01 eV in PBEsol. Its other charges were started only there, and on another site its levels may differ.", "The band edges are HSE06's, by our DFT code, 3.5 eV apart. Aligned by the mean electrostatic potential, HSE06's valence-band top lies 0.41 eV below r²SCAN's, and its conduction-band bottom 0.18 eV above r²SCAN's, whose gap is 2.96 eV with the supercell's settings. The 4f electrons of Dy are held in the core, so any band edge, level or trapping that they would bring is left out. Unless it is said below, a deep level stays put while those edges move, so its depth changes by that edge's shift.", "The defect's levels aren't settled, since at a charge of +1 the whole cell rearranged. Started from the same rearrangement, the perfect supercell gains nothing that matters in PBEsol, so the rearrangement is the defect's own, and reaches too far for this cell.", "The study goes on without counting those runs of the defect, so none of the numbers below is settled. That leaves no calculated state at a charge of +1, though one there may be stable. It may lie far lower, so any formation energy below may be far too high, and any charge beyond those that were calculated is a guess. As the Fermi level rises through the gap, the defect's charge goes from +3 to −2, then −3. (+3/−2) isn't settled: at a charge of +2, its electron might trap itself in so polar a crystal, and no distortion that would trap it was calculated. The charge of +3 may not be stable at all, since the state at a charge of 0 may lie lower. (−2/−3) lies 1.04 eV above the valence-band top and 2.51 eV below the conduction-band bottom: its hole traps itself on a pair of S that were 3.55 Å apart. That comes from the closed shell's own orbital, counted from the band edge, which avoids the self-interaction that spreads such a carrier. This level moves with that edge, so HSE06's shift is no part of its depth.", "At a charge of −3, its 3 nearest O (at first 2.25 to 2.28 Å away) move about 0.25 Å outwards. At a charge of +3, one S atom nearby moves 3.0 Å, into the empty site, and then has 1 O at 1.59 Å and 2 S at 2.12 Å. At a charge of −2 the defect has the trapped hole. It is shared by two S, which close from 3.55 to 3.21 Å and hold 45% and 23% of its orbital.", "Formation energy, not settled: 1.76 eV with the Fermi level in mid-gap (2.68 eV at the valence-band top and −3.56 eV at the conduction-band bottom), under the conditions of growth that favour the defect most, with a chemical potential, counted from the element at 0 K, of −5.96 eV for Dy, in equilibrium with solid Dy₂S₃ (structure by analogy) and solid Dy₆S₁₁ (structure by analogy). Under the conditions that favour it least, it costs 3.87 eV more. Where the energy is below zero, the defect would form until it had moved the Fermi level. These energies put the crystal 9 meV per atom above its competing phases of other formulas, which is within the functional's error, so it is taken as level with them, which narrows the chemical potentials' range or fixes them.", "At a charge of −2 the defect can capture an electron from the conduction-band bottom, which frees 2.51 eV. Its luminescence isn't settled, since its levels aren't, so these numbers are only for information. The atoms then move, by 3.8 amu^½ Å in mass-weighted distance, and give 0.68 eV to phonons, so the emission peaks at 1.83 eV. Of that relaxation, 0.22 eV is the correction for the cell's size, mostly for the ions' polarisation beyond it. The motion and its forces are only those within the cell. By the forces that set off that motion, the phonons' mean energy is 28 meV, and so the Huang–Rhys factor is 24. That makes the band 0.33 eV wide at half its height in the cold, and 0.46 eV at 300 K. The two states' parabolas cross 1.2 eV up, which is the classical barrier to capture without light. Any error in HSE06's gap passes into these energies.", "At a charge of +1 at least one starting structure didn't settle, or rearranged the whole cell, and is left out. At a charge of −1 or above, the vacancy's holes can bond the anions around it in many ways. So further starting structures brought those anions together, or moved one towards the empty site. The most promising new structures, if any, were also relaxed in r²SCAN, and count where it finds them clearly lower. A still lower one isn't ruled out.", "These further numbers aren't settled. States at a charge of +2 and 0 aren't counted, since this method can't put a further, loosely held hole on the same footing as the trapped first one. A state at a charge of +1 isn't counted, since the whole cell rearranged. If they are counted, then by r²SCAN's own states, at +3, +2, +1, 0, −1, −2 and −3, without the trapped one, (+3/+2) lies 0.51 eV above the valence-band top, (+2/+1) lies 0.64 eV above the valence-band top, (+1/−2) lies 0.81 eV above the valence-band top and the metastable (0/−1) lies 0.82 eV above the valence-band top.", "At a charge of +3 it has in effect become S on Dy's site beside a vacancy of S. No barrier to that change was calculated, so a plain vacancy may persist, with other levels. Only the nearest neighbours are listed, so longer bonds may be left out."], "on_the_method": {"known_error": "This sort of defect wasn't checked systematically, but donors' levels deeper than 0.1 eV were 0.4 eV from measured ones on average, and anion vacancies' 0.6 eV; formation energies were 0.5 eV off for Schottky and Frenkel pairs, nearly all in halides, and a like calculation of neutral oxygen vacancies was 0.8 eV off."}}, "run_times": {"this_property": ["Our DFT code, r²SCAN single point (20 atoms, 30 k-points): 12 s on 4 vCPUs (AMD EPYC).", "Our DFT code, HSE06 single point with band energies (20 atoms, 30 k-points, bands at 1 k-point): 2.5 min on 16 vCPUs (AMD EPYC).", "Our DFT code, r²SCAN single point with band energies (20 atoms, 54 k-points, bands at 4 k-points): 19 s on 4 vCPUs (AMD EPYC).", "Our DFT code, r²SCAN DFPT Γ-point phonons, permittivity and Born charges with their ground state (20 atoms, 30 k-points, 288-point k-mesh for the field's response in a reduced basis): 11 min on 16 vCPUs (AMD EPYC).", "pydefect, finite-size charge corrections, 67 runs: 2 to 6 s each on 4 vCPUs, summing to 3.2 min.", "Its runs, timed or not, include those on the perfect crystal, and any on an element, but not those behind its hull of competing phases."]}}